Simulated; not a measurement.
{"kind": "a ferroelectric domain wall in a random alloy", "material": "Al₀.₉₁₇La₀.₀₈₃N", "phase": "wurtzite (P6₃mc), whose non-polar parent has flat hexagonal layers. That phase is assumed, and needn't be the stable one, nor switch in practice", "condition": "on its own relaxed lattice", "wall": "180° wall on (11-20), the armchair inversion boundary", "method": "Plane-wave PAW DFT at 0 K, with no applied field and no zero-point energy, in the DFT code, whose builds are named with the runs below. The main method is r²SCAN+rVV10, on whose forces the structures were relaxed. The periodic cell has 240 sites and two walls, and is 24 Å long. It holds one random arrangement (number 1), with the guests spread evenly over the planes, and its lattice is the single domain's, relaxed in the host's shape. The wall's energy is the mean of four walls, from two cells in which the domains have changed places, so that the alloy's local preference for either domain cancels. One wall was then put at four places, 1.6 Å apart, which climbing elastic bands join, with the wall held flat, so that all the rows of atoms in one plane reverse together. A wall that moves row by row meets lower barriers. The learned potential PET-MAD proposed starts and steps. It relaxed 6 shaken copies of each single domain, 11 of each place of the wall and several starting paths for each band, and DFT tried the lowest. A copy of a single domain in which a row had reversed wasn't counted, though in a rich alloy one can be lower. The values in r²SCAN, PBEsol, LDA and HSE06 are single points on the main method's structures, stretched as each one's lattice of the pure host is, which tend to agree better than separate relaxations would. In a rich alloy the pure host's stretch leaves the other methods under stress. The DFT code's energies are on a shifted 2×2×1 k-mesh, at a cutoff of 540 eV (510 in HSE06). Its search for lower electronic states was on for each of those points, which were closed shells, without spin.", "numerical_checks": "One arrangement in a small cell is only a sample. Along one series of AlScN the wall's energy strayed from a smooth trend by up to about 20%. Barriers hold only for the cell that is named, since in AlN eight lone defects' effects on one changed by 100% of their mean size, on average, in a cell of twice the area.", "series": ["The 180° wall on (11-20), the armchair inversion boundary, in AlN alloyed with La, in arrangement 1, changing the share of its Al that is replaced", "The 180° wall on (11-20), the armchair inversion boundary, in AlN with about 8% of its Al replaced, in arrangement 1, changing the guests"], "lab_check": "No measured barrier or binding energy was found, nor any directly measured wall energy, so those are unchecked. The main method met five of six marks on walls' structure and gap, which were set beforehand. At GaN's (10-10) wall one domain's Ga layers lie 7.5 pm along c from the other's N layers, against a measured 8 ± 1 (7% less), and the wall expands by 4.7 pm, against 0 ± 4, which is the miss (1.7% of the planes' spacing; Labat et al., doi:10.1021/acsnano.5b03857). That plane is lower than (11-20), as is seen. The gap there is unchanged within 0.4%, where luminescence suggests a fall of 0.55% (arXiv:1607.04036). That met its mark only barely, so small changes of a gap shouldn't be trusted. In GaN with 31% Sc, the steps between facing columns are 2% larger for the metals, and 15% smaller for N, than those imaged in a film that its authors modelled at that share (arXiv:2312.08645).", "wall_energy_mJ_per_m2": {"r²SCAN+rVV10": 233, "r²SCAN": 219, "PBEsol": 226, "LDA": 239, "HSE06": 220}, "mean_barrier_of_the_three_steps_in_both_directions_mJ_per_m2": {"r²SCAN+rVV10": 276, "r²SCAN": 275, "PBEsol": 252, "LDA": 266, "HSE06": 272}, "agreement": "The methods agree on the sign of the wall's energy, and span 8% of the largest value. The methods agree on the sign of the mean barrier to one step of the wall, and span 9% of the largest value.", "frame": "The wall lies in the xy plane, with the domain A above it and B below, and a step moves it upwards, so that B grows. From the non-polar parent, A's cations are shifted against its anions towards +x, and B's towards −x, and at a 90° wall both towards +z as well. A row is a line of atoms along x.", "steps": [{"band": 1, "cations_in_the_rows_that_reverse": {"Al": 8}, "barrier_upwards_and_downwards_eV": {"r²SCAN+rVV10": [2.162, 2.044], "r²SCAN": [2.143, 2.022], "PBEsol": [2.014, 1.864], "LDA": [2.086, 1.953], "HSE06": [2.136, 1.97]}}, {"band": 2, "cations_in_the_rows_that_reverse": {"Al": 7, "La": 1}, "barrier_upwards_and_downwards_eV": {"r²SCAN+rVV10": [1.828, 1.869], "r²SCAN": [1.829, 1.849], "PBEsol": [1.682, 1.725], "LDA": [1.747, 1.814], "HSE06": [1.819, 1.814]}}, {"band": 3, "cations_in_the_rows_that_reverse": {"Al": 7, "La": 1}, "barrier_upwards_and_downwards_eV": {"r²SCAN+rVV10": [2.078, 1.587], "r²SCAN": [2.085, 1.604], "PBEsol": [1.848, 1.453], "LDA": [1.926, 1.49], "HSE06": [2.042, 1.611]}}], "in_r²SCAN+rVV10": {"lattice_Å": {"a": 3.172, "c": 5.089}, "shift_between_the_domains_as_a_share_of_the_pure_host's": 1.023, "wall's_area_in_the_cell_Å2": 111.8, "pure_host's_wall_energy_mJ_per_m2": 299, "bonds_and_charges": {"about": "An ion's neighbours are the counter-ions within 1.27 times the mean of its three shortest bonds.", "in_a_single_domain": {"Al": {"ions_by_number_of_neighbours": {"4": 110}, "shortest_mean_longest_bond_Å": [1.814, 1.907, 2.015], "least_and_most_Bader_charge": [2.48, 2.5]}, "N": {"least_and_most_Bader_charge": [-2.51, -2.11]}, "La": {"ions_by_number_of_neighbours": {"4": 9, "5": 1}, "shortest_mean_longest_bond_Å": [2.247, 2.326, 2.861], "least_and_most_Bader_charge": [1.78, 1.83]}}, "within_2.9_Å_of_the_walls": {"Al": {"ions_by_number_of_neighbours": {"4": 59}, "shortest_mean_longest_bond_Å": [1.81, 1.899, 2.031], "least_and_most_Bader_charge": [2.48, 2.5]}, "N": {"least_and_most_Bader_charge": [-2.51, -2.11]}, "La": {"ions_by_number_of_neighbours": {"4": 4, "5": 1}, "shortest_mean_longest_bond_Å": [2.225, 2.336, 2.691], "least_and_most_Bader_charge": [1.78, 1.82]}}}}, "gap_on_the_k-mesh,_which_misses_Γ,_in_a_single_domain_and_with_the_walls_eV": {"r²SCAN+rVV10": [3.81, 3.55], "HSE06": [4.74, 4.4]}, "structure_in_r²SCAN+rVV10": {"about": "The atoms within 2.9 Å of the plane where the domains were joined, in Å.", "cell": [[10.178, 0.0, 0.0], [0.0, 10.987, 0.0], [-0.049, 2.834, 23.862]], "atoms": ["Al -0.285 4.475 -2.399", "Al 2.061 6.326 -2.373", "N 0.184 6.329 -2.313", "N 2.507 4.507 -2.418", "Al -0.275 10.016 -2.342", "Al 2.313 0.839 -2.449", "N 0.427 0.800 -2.457", "N 2.911 9.999 -2.412", "La 4.846 4.244 -2.268", "Al 7.491 6.323 -2.361", "N 5.668 6.305 -2.096", "N 7.935 4.489 -2.463", "Al 4.841 10.118 -2.409", "Al 7.393 0.876 -2.550", "N 5.450 0.948 -2.433", "N 7.993 10.038 -2.341", "Al -0.123 1.780 -0.937", "Al 2.115 3.581 -0.828", "N 0.239 3.611 -0.784", "N 2.847 1.829 -0.884", "Al -0.266 7.298 -0.788", "Al 2.297 9.028 -0.866", "N 0.362 9.063 -0.845", "N 2.867 7.214 -0.872", "Al 4.771 1.636 -0.819", "Al 7.556 3.577 -0.816", "N 5.712 3.173 -0.344", "N 8.227 1.923 -1.275", "Al 4.816 7.235 -0.788", "Al 7.308 8.942 -0.909", "N 5.376 8.991 -0.987", "N 8.038 7.245 -0.841", "Al 0.468 9.988 0.818", "Al 2.826 0.750 0.765", "N 0.104 0.854 0.740", "N 2.362 9.915 0.820", "Al 0.390 4.556 0.869", "Al 2.971 6.271 0.818", "N -0.152 6.354 0.870", "N 2.312 4.516 0.814", "Al 5.389 9.771 0.732", "La 7.776 0.854 0.660", "N 4.752 0.489 0.585", "N 7.288 9.670 0.792", "Al 5.642 4.538 0.952", "Al 8.093 6.341 0.811", "N 4.892 6.276 0.810", "N 7.607 4.519 0.916", "Al 0.531 7.257 2.375", "Al 2.961 9.055 2.386", "N -0.216 9.060 2.365", "N 2.432 7.234 2.365", "Al 0.447 1.737 2.403", "Al 2.904 3.648 2.392", "N -0.070 3.608 2.450", "N 2.475 1.735 2.422", "Al 5.456 7.227 2.338", "Al 8.023 9.022 2.346", "N 4.850 9.032 2.359", "N 7.328 7.292 2.200", "La 5.408 1.727 2.458", "Al 8.199 3.577 2.511", "N 4.751 3.881 2.429", "N 7.789 1.816 2.686"]}, "run_times": ["r²SCAN+rVV10 relaxation of the unit cell, with starts or steps proposed by the learned potential PET-MAD, and its Berry phases (4 atoms): 26 s on 8 vCPUs (AMD EPYC).", "r²SCAN+rVV10 relaxations and elastic bands of a clean wall in the DFT code, with starts or steps proposed by the learned potential PET-MAD (60 atoms): 322 s on 8 vCPUs (AMD EPYC).", "r²SCAN+rVV10 single points, with a search for lower electronic states (60 atoms): 61 s on 8 vCPUs (AMD EPYC).", "r²SCAN+rVV10 relaxations of the alloy's two single domains, in the DFT code, with starts or steps proposed by the learned potential PET-MAD (240 atoms): 454 s on 16 vCPUs (AMD EPYC).", "r²SCAN+rVV10 relaxations of the alloy with the wall at one place, in the DFT code, with starts or steps proposed by the learned potential PET-MAD, 5 runs (240 atoms): 169 to 517 s each on 16 vCPUs (AMD EPYC, AMD EPYC 9R45, Intel Xeon).", "r²SCAN+rVV10 elastic bands of one step of the wall, in the DFT code, with starts or steps proposed by the learned potential PET-MAD, 3 runs (240 atoms): 5,236 to 6,108 s each on 16 vCPUs (Intel Xeon).", "r²SCAN+rVV10 single points, with a search for lower electronic states (240 atoms): 1,079 s on 16 vCPUs (Intel Xeon).", "r²SCAN relaxation of the unit cell, with starts or steps proposed by the learned potential PET-MAD, and its Berry phases (4 atoms): 22 s on 8 vCPUs (AMD EPYC).", "r²SCAN single points, with a search for lower electronic states (240 atoms): 441 s on 16 vCPUs (AMD EPYC).", "PBEsol relaxation of the unit cell, with starts or steps proposed by the learned potential PET-MAD, and its Berry phases (4 atoms): 20 s on 8 vCPUs (AMD EPYC).", "PBEsol single points, with a search for lower electronic states (240 atoms): 889 s on 16 vCPUs (Intel Xeon).", "LDA relaxation of the unit cell, with starts or steps proposed by the learned potential PET-MAD, and its Berry phases (4 atoms): 17 s on 8 vCPUs (AMD EPYC).", "LDA single points, with a search for lower electronic states (240 atoms): 483 s on 16 vCPUs (Intel Xeon).", "HSE06 relaxation of the unit cell, with starts or steps proposed by the learned potential PET-MAD (4 atoms): 19 s on 8 vCPUs (AMD EPYC).", "HSE06 single points, with a search for lower electronic states (240 atoms): 177 s on one H100."]}